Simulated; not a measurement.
{"formula": "OsBr3Cl2", "space_group": "P-1", "property": "effective masses", "method": {"name": "r²SCAN+rVV10 without spin–orbit coupling or phonons, as the bare bands' conductivity masses, averaged over each edge's carriers at 300 K", "program": "The DFT code and BoltzTraP2 26.3.1", "known_error": "We have no test on magnets or on crystals of molecules or on bands as narrow as its electrons', whose masses depend strongly on the functional, and whose real carriers often hop as small polarons."}, "notes": ["A carrier's mass is the harmonic mean over directions.", "The distance to the next band is the least at one k-point, among the states within 0.1 eV of the edge.", "Spin–orbit coupling on its heavy atoms can change the masses markedly.", "The moments are held in their order, which a real crystal may have lost at 300 K. Another order, even of nearly the same energy, can halve or double a heavy mass.", "The remaining notes are on the crystal's structure and ground state.", "Without a U, the gap in r²SCAN+rVV10 of a compound with moments on an open d shell can be several times too narrow.", "With spin–orbit coupling a gap in r²SCAN+rVV10 is usually too narrow, so it needn't be nearer the real one than the gap without.", "The magnetic orders were compared without spin–orbit coupling, which is strong on Os, and can change which is lowest.", "r²SCAN+rVV10 can choose the wrong magnetic order, or give one to a crystal that really has none."], "caution": "Some of these results are doubtful; see the notes after them.", "structure": {"cell": {"a": 6.344, "b": 7.115, "c": 7.998, "alpha": 76.47, "beta": 74.97, "gamma": 70.92}, "sites": [["Os", "2i", 0.1018, 0.1643, 0.2857], ["Br", "2i", 0.1755, 0.0574, 0.5999], ["Br", "2i", 0.3661, 0.3577, 0.2129], ["Br", "2i", 0.3974, 0.8648, 0.2066], ["Cl", "2i", 0.0019, 0.2408, 0.023], ["Cl", "2i", 0.1921, 0.5714, 0.6184]], "relaxed_in": "r²SCAN+rVV10", "starting_structure": "a calculated one from the Alexandria database"}, "values": {"electron_mass_mₑ": 7.2, "electron_masses_by_direction_mₑ": {"at 2° from [11−1]": 3.2, "at 17° from [011]": 12, "at 11° from [1−10]": 46}, "electron_density_of_states_mass_mₑ": 7.2, "effective_density_of_conduction_states_at_300_K_per_cm3": 4.8e+20, "distance_to_the_next_conduction_band_of_its_spin_eV": 0.01, "hole_mass_mₑ": 2.1, "hole_masses_by_direction_mₑ": {"along [10−1]": 0.78, "at 12° from the normal to the ac plane": 7.5, "at 17° from [111]": 35}, "hole_density_of_states_mass_mₑ": 5.1, "effective_density_of_valence_states_at_300_K_per_cm3": 2.9e+20, "distance_to_the_next_valence_band_of_its_spin_eV": 0.07}, "ground_state": {"method": "r²SCAN+rVV10", "program": "dft", "energy_above_hull_meV_per_atom": 3, "magnetic_order": "antiferromagnetic"}, "notes_on_the_results": {"notes": ["The gap of these bands, 0.69 eV, is well under HSE06's, 1.48, so their edges may be other states than the real ones, or have other shapes.", "The magnetic cell is twice as large as the crystal's primitive cell. That folds the bands, so the next band can be the same one, brought from another wavevector.", "The interpolation failed our checks on a uniform k-mesh of 112 points, so these masses are from one of 240, with any finer points near the band edges."]}, "run_times": {"this_property": ["r²SCAN+rVV10 single point with band energies, 18 runs (24 atoms, 60 k-points, spin-polarised): from 27 s (bands at 1 k-point) to 3.6 min (bands at 250 k-points) on 16 vCPUs (Intel Xeon), summing to 35 min.", "BoltzTraP2, band interpolation and Boltzmann transport (24 atoms, 26 bands, 587 irreducible k-points): 10 s on 4 vCPUs (AMD EPYC).", "BoltzTraP2, band interpolation and Boltzmann transport (24 atoms, 26 bands, 2,159 irreducible k-points): 2.6 min on 32 vCPUs (Intel Xeon).", "Together these used 11 vCPU-hours."]}}